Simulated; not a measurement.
{"formula": "Li3OsO4", "space_group": "P2/c", "property": "Bader charges", "method": {"name": "r²SCAN, with Bader's analysis of the density", "program": "our DFT code", "known_error": "In our tests on over 100 crystals, our DFT code's and VASP's mean charges of an element differed by 0.01 e in the median, and by about 0.3 e at most, in perchlorates, where our DFT code's match a calculation with all the electrons."}, "notes": ["Sites are numbered by element in the order of the structure's list, and are given only where an element's atoms differ by 0.05 e or more.", "A Bader charge is not an oxidation state: in a salt it's usually smaller, and in an alloy it also counts how the atoms share the space.", "Our own script averages the atoms' charges, and gives any maximum of the density on a bond between two like atoms of a non-metal or metalloid to those atoms.", "The values leave out spin–orbit coupling.", "The remaining notes are on the crystal's structure and ground state.", "With spin–orbit coupling a gap in r²SCAN is usually too narrow, so it needn't be nearer the real one than the gap without.", "The magnetic orders were compared without spin–orbit coupling, which is strong on Os, and can change which is lowest.", "r²SCAN can choose the wrong magnetic order, or give one to a crystal that really has none."], "caution": "The crystal's structure or ground state is in some doubt; see the notes after the results.", "values": {"mean_charges_e": {"Li": 0.9, "Os": 2.25, "O": -1.24}, "charges_of_unlike_sites_e": {"O1": -1.27, "O2": -1.21}, "mean_basin_volumes_Å3": {"Li": 2.9, "Os": 10.8, "O": 13.2}}, "structure": {"cell": {"a": 5.088, "b": 5.909, "c": 5.105, "beta": 109.88}, "sites": [["Li", "2e", 0, 0.0949, 0.25], ["Li", "2e", 0, 0.6392, 0.25], ["Li", "2f", 0.5, 0.8834, 0.25], ["Os", "2f", 0.5, 0.3575, 0.25], ["O", "4g", 0.2575, 0.1376, 0.0186], ["O", "4g", 0.2742, 0.39, 0.4963]], "relaxed_in": "r²SCAN", "starting_structure": "a calculated one from the Open Quantum Materials Database"}, "ground_state": {"method": "r²SCAN", "program": "our DFT code", "energy_above_hull_meV_per_atom": 9, "magnetic_order": "antiferromagnetic"}, "notes_on_the_results": {"notes": ["The remaining notes are on the crystal's structure and ground state.", "The crystal lies 9 meV per atom above another structure of this formula, one from our own calculations in space group P-1.", "Without a U, the gap in r²SCAN of a compound with moments on an open d shell can be several times too narrow."]}, "run_times": {"this_property": ["Our DFT code, r²SCAN single point with Bader charges (32 atoms, 144 k-points, spin-polarised): 18 s on 16 vCPUs (AMD EPYC)."]}}